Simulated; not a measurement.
{"formula": "Cd8Te7Se", "space_group": "F-43m", "property": "point defect", "of": {"defect": "F on Te's site", "site": ["Te", "24g", 0.5011, 0.25, 0.25]}, "method": {"name": "HSE06 supercell at one k-point, with the atoms relaxed from where r²SCAN+rVV10 left them after a search in PBEsol, and corrected for its size, with r²SCAN+rVV10's changes of energy in a larger supercell of 128 atoms", "program": "VASP 6.6.1, with our DFT code for the band gap and the permittivities, and pydefect 0.10.1 for the correction", "known_error": "Twenty donors' levels were 0.13 eV from measured ones on average, but the eight deeper than 0.1 eV were 0.3 off and the worst 1.2; those tests had no larger supercell and no relaxation in the hybrid."}, "notes": ["Only the nearest neighbours are listed, so longer bonds may be left out. An element's sites are numbered in the order in which the structure lists them.", "The remaining notes are on the crystal's structure and ground state.", "Without spin–orbit coupling, a narrow gap in r²SCAN+rVV10 of a compound of Sb, Te, Hg or Tl can be too wide as well as too narrow.", "With spin–orbit coupling a gap in r²SCAN+rVV10 is usually too narrow, so it needn't be nearer the real one than the gap without."], "caution": "Some of these results are doubtful; see the notes after them.", "structure": {"cell": {"a": 12.931}, "sites": [["Cd", "16e", 0.1254, 0.1254, 0.1254], ["Cd", "16e", 0.6201, 0.6201, 0.6201], ["Te", "4a", 0, 0, 0], ["Te", "24g", 0.5011, 0.25, 0.25], ["Se", "4b", 0.5, 0.5, 0.5]], "relaxed_in": "r²SCAN+rVV10", "starting_structure": "an ordered model of a disordered alloy, made by putting other elements into a structure from the Materials Project or the Crystallography Open Database and relaxing it with the learned potential PET-OMat"}, "values": {"host_band_gap_eV": 1.4, "stable_charges": [1, -1], "further_charges_may_be_stable": true, "transition_levels": [{"charges": "+1/-1", "above_valence_band_eV": 1.37, "below_conduction_band_eV": 0.03}]}, "ground_state": {"method": "r²SCAN+rVV10", "program": "our DFT code", "energy_above_hull_meV_per_atom": 7, "magnetic_order": "none"}, "notes_on_the_results": {"notes": ["Charges from +1 to −1 were calculated, in a supercell of 64 atoms whose images lie 12.9 Å apart. There, at one mean-value k-point, away from Γ, VASP relaxed 19 defect structures with PBEsol, and then, with r²SCAN+rVV10, the best at each charge that the defect held. A relaxation stops, often at its first step in the second functional, once it is predicted to gain under 4 meV more in the first or 8 meV in the second, and that gain is counted. One that runs out of steps may have up to 50 meV left. The size correction (after Kumagai and Oba) uses a static permittivity of 10.5. Each of two sites of Te had its own search through the charges. The numbers here are for the site Te2, on which the defect costs least in r²SCAN+rVV10, to within 0.05 eV, at a charge of −1.", "VASP then relaxed the perfect cell and two of the defect's structures in HSE06, on the same lattice but without dispersion forces. The perfect cell's atoms hardly moved. The valence-band top is the perfect cell's highest level, moved by r²SCAN's step from its k-point to the true top, and the gap of 1.4 eV is HSE06's by our DFT code. These values leave out spin–orbit coupling, which narrows the ground state's gap by 0.25 eV.", "With r²SCAN+rVV10, VASP also relaxed the states that are stable or nearly so in a larger supercell, of 128 atoms whose images lie 18.3 Å apart, and corrected them likewise. That changed their energies by +0.02 eV at +1 and −0.01 eV at −1. HSE06 wasn't run in that cell, and its energies at those charges are given the same changes.", "As the Fermi level rises through the gap, the defect's charge goes from +1 to −1. (+1/−1) lies 1.37 eV above the valence-band top and 0.03 eV below the conduction-band bottom. It takes more than one electron at once, but there the charge 0 lies 0.01 eV higher by a hydrogen-like estimate, so near that a negative U isn't shown.", "Counting from the valence-band top, the study from r²SCAN+rVV10's energies, in the same gap, has (+1/−1) at 1.11 eV.", "At a charge of +1, it has 2 Cd at 2.22 Å, where Te had 4 Cd at 2.82 Å (of which 2 Cd are now 3.73 to 3.76 Å away), and lies 0.7 Å off the site. At a charge of −1, it has 3 Cd at 2.23 to 2.73 Å, where Te had 4 Cd at 2.82 Å (of which 1 Cd is now 3.35 Å away), and lies 1.2 Å off the site, and one Cd atom has moved 1.0 Å towards the defect's site.", "The defect's own relaxation in HSE06 gained 0.01 eV at +1 and 0.01 eV at −1.", "The levels on the other site are only for information, and are from r²SCAN+rVV10's energies in the first supercell, counted from HSE06's valence-band top. On Te1 it costs 0.07 eV more in mid-gap, and has (+1/−1) at 1.19 eV.", "The level (+1/−1) lies so near the conduction-band bottom that the charge −1 may not be stable.", "The remaining notes are on the crystal's structure and ground state.", "The ground state's band edges weren't searched for again with spin–orbit coupling, so its gap with that may be too wide."]}, "run_times": {"this_property": ["Our DFT code, r²SCAN single point, 2 runs (16 atoms): 13 s (16 k-points) and 24 s (4×4×4 k-mesh) on 4 vCPUs (AMD EPYC).", "Our DFT code, r²SCAN single point with band energies, 3 runs (16 atoms): from 15 s (16 k-points, bands at 2 k-points) to 37 s (16 k-points, bands at 22 k-points) on 4 vCPUs (AMD EPYC), summing to 67 s.", "Our DFT code, HSE06 single point with band energies (16 atoms, 3×3×3 k-mesh, bands at 1 k-point): 1.8 min on 16 vCPUs (AMD EPYC).", "Our DFT code, r²SCAN DFPT Γ-point phonons, permittivity and Born charges with their ground state (16 atoms, 4×4×4 k-mesh, 6×6×6 k-mesh for the density and further k-points of its own for the field's response): 3.1 min on 16 vCPUs (AMD EPYC).", "pydefect, finite-size charge corrections, 21 runs: 2 to 4 s each on 4 vCPUs, summing to 60 s.", "Its runs, timed or not, include those on the perfect crystal, and the semilocal search for the defect's structures."]}}